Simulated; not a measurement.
{"formula": "PtS2", "space_group": "P-3m1", "property": "core-level shift in X-ray photoemission", "of": {"line": "S 2p", "reference": "2H-TaS₂, in space group 194"}, "method": {"name": "r²SCAN without spin–orbit coupling, with a core electron taken out of one atom in a supercell of 54 atoms, and the valence electrons relaxed (ΔSCF). Our own script subtracts the reference crystal's result", "program": "VASP 6.6.1, with our DFT code and pydefect 0.10.1 for a charged supercell's images", "known_error": "In our tests on 31 lines of mostly covalent crystals with a gap and no oxygen or halogen, it missed the measured shifts by 0.3 eV on average, usually too high, and by about 0.9 in diamond, AlN and ZnS, while in ionic oxides most shifts were about 1 eV too high."}, "notes": ["The hole leaves the supercell charged. The screening part includes a correction of +0.14 eV for its periodic images, with the electrons' permittivity of 9.9 to 17.4 that our DFT code gives in r²SCAN.", "Counted from the valence band's top, as the known error's measurements of such crystals are too, a shift tells as much of that top as of the atom's charge. Counted from the Fermi level, as most spectra are, the line would lie higher by up to that top's real distance from the conduction band. The top is r²SCAN's, whose error differs between kinds of state, so a small shift between two crystals with unlike tops may be the functional's.", "A positive shift is a higher binding energy than the reference's. The initial-state part is from the level's depth in the ground state, and the screening part is positive where the hole is screened less well than in the reference. Satellites, vibrations and surfaces are left out.", "The level's depth is from the crystal's own cell, and the screening part from two runs of the supercell with the same settings, with the hole and without. There the hole's atom is a species of its own, and the others may have softer PAW files.", "The reference was calculated at its measured structure."], "caution": "The crystal's structure or ground state is in some doubt; see the notes after the results.", "structure": {"cell": {"a": 3.552, "c": 5.128}, "sites": [["Pt", "1a", 0, 0, 0], ["S", "2d", "1/3", "2/3", 0.2391]], "relaxed_in": "r²SCAN+rVV10", "starting_structure": "a calculated one from the Open Quantum Materials Database"}, "values": {"binding_energy_from_the_valence_band_top_eV": 161.67, "binding_energy_shift_eV": 0.86, "initial_state_part_eV": 0.99, "screening_part_eV": -0.12, "counted_from": "the valence band's top", "reference_counted_from": "the Fermi level"}, "ground_state": {"method": "r²SCAN+rVV10", "program": "our DFT code", "energy_above_hull_meV_per_atom": 0, "magnetic_order": "none"}, "notes_on_the_results": {"notes": ["The remaining notes are on the crystal's structure and ground state.", "The crystal's relaxation began in space group C2/m with 3 atoms in the primitive cell, and ended within 0.03 Å of the higher symmetry of space group P-3m1.", "At its size, the gap in r²SCAN+rVV10 is typically 20 to 40% too narrow, by our tests, and can be under half the real one."]}, "run_times": {"this_property": ["Our DFT code, r²SCAN DFPT permittivity and Born charges with their ground state (3 atoms, 700 k-points, further k-points of its own for the field's response): 25 s on 4 vCPUs (AMD EPYC).", "pydefect, image-charge correction: 2 s on 4 vCPUs (AMD EPYC).", "Its runs, timed or not, include those on its reference."]}}